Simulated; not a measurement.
{"formula": "Y3RuAl3Sn2", "space_group": "P-62m", "property": "Mössbauer parameters", "of": {"nucleus": "119Sn"}, "method": {"name": "r²SCAN", "program": "dft", "known_error": "In our tests its isomer shifts missed 27 measured ones by 0.12 mm/s on average, and its splittings were typically a quarter off, and too large for tin(II)."}, "notes": ["The parameters are for atoms at rest. Velocities are for the γ ray of 23.87 keV. The splitting has the sign of eQVzz, for the excited level's tabulated quadrupole moment Q of −132 mb (Stone, IAEA, INDC(NDS)-0833, 2021).", "The isomer shift is against CaSnO₃ or SnO₂, from the density at the nucleus by a straight line that is fitted to the measured shifts of 27 sites. How well it ranks similar crystals hasn't been tested.", "Spin–orbit coupling is left out, which can move the gradients at and beside Sn. In our tests it moved some heavy elements' by next to nothing, and Bi's in Bi₂Se₃ by over half."], "structure": {"cell": {"a": 7.233, "c": 4.362}, "sites": [["Y", "3f", 0.3967, 0, 0], ["Ru", "1a", 0, 0, 0], ["Al", "3g", 0.7843, 0, 0.5], ["Sn", "2d", "1/3", "2/3", 0.5]], "relaxed_in": "r²SCAN", "starting_structure": "a calculated one from the Alexandria database"}, "values": {"sites": {"Sn": {"isomer_shift_mm_per_s": 1.78, "quadrupole_splitting_mm_per_s": 1.03, "Vzz_1e21_V_per_m2": -12.5, "asymmetry": 0, "Vzz_axis": "along c"}}}, "ground_state": {"method": "r²SCAN", "program": "dft", "energy_above_hull_meV_per_atom": 51, "magnetic_order": "none"}, "notes_on_the_results": {"notes": ["By Löwdin's projections, Sn's valence shell holds 1.26 s and 3.15 p electrons, of which the p orbital along the axis of Vzz holds 1.17 electrons, and the two across it 0.99 each on average. These counts move charge from anions to cations, so they compare only between sites with like neighbours, and to about 0.03 electron. In our tests an imbalance of under 0.2 electron followed the gradient poorly. In a few test crystals an s electron was worth about +3.6 mm/s of shift, and a p electron −0.4."]}, "run_times": {"this_property": ["r²SCAN single point with electric field gradients (9 atoms, 2,736 k-points): 16 s on 16 vCPUs (AMD EPYC).", "r²SCAN single point with electric field gradients (9 atoms, 1,215 k-points): 28 s on 4 vCPUs (AMD EPYC).", "r²SCAN single point (9 atoms, 588 k-points): 25 s on 4 vCPUs (AMD EPYC).", "Together these used 7.8 vCPU-minutes."]}}